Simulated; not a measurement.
{"formula": "U2Cu4As5", "space_group": "I4/mmm", "property": "Bader charges", "method": {"name": "r²SCAN, with Bader's analysis of the density", "program": "our DFT code", "known_error": "In our tests on over 100 crystals, our DFT code's and VASP's mean charges of an element differed by 0.01 e in the median, and by about 0.3 e at most, in perchlorates, where our DFT code's match a calculation with all the electrons."}, "notes": ["Sites are numbered by element in the order of the structure's list, and are given only where an element's atoms differ by 0.05 e or more.", "A Bader charge is not an oxidation state: in a salt it's usually smaller, and in an alloy it also counts how the atoms share the space.", "Our own script averages the atoms' charges, and gives any maximum of the density on a bond between two like atoms of a non-metal or metalloid to those atoms.", "Electrons between the atoms, as in an electride, count as an atom's unless the density has a maximum there.", "The values leave out spin–orbit coupling.", "The remaining notes are on the crystal's structure and ground state.", "A partly filled 5f shell has several states in r²SCAN, and a calculation can end in one that is up to 0.1 eV per atom above the lowest, with another gap and another ranking of the magnetic orders. In our tests, r²SCAN's volumes for metals with moments on uranium ran from 4% too small to 7% too large.", "DFT can miss strong correlation in the 5f bands of uranium, so the real states at the Fermi level may be quite different.", "r²SCAN can give a metal moments that are too large, or that the real one lacks, and can choose the wrong order."], "caution": "The crystal's structure or ground state is in some doubt; see the notes after the results.", "values": {"mean_charges_e": {"U": 1.61, "Cu": 0.17, "As": -0.78}, "charges_of_unlike_sites_e": {"As1": -0.63, "As2": -0.64, "As3": -1.01}, "mean_basin_volumes_Å3": {"U": 20.3, "Cu": 12.8, "As": 21.0}}, "structure": {"cell": {"a": 4.003, "c": 24.561}, "sites": [["U", "4e", 0, 0, 0.1572], ["Cu", "8g", 0, 0.5, 0.056], ["As", "2a", 0, 0, 0], ["As", "4d", 0, 0.5, 0.25], ["As", "4e", 0, 0, 0.3817]], "relaxed_in": "r²SCAN", "starting_structure": "a calculated one from the Materials Project"}, "ground_state": {"method": "r²SCAN", "program": "our DFT code", "energy_above_hull_meV_per_atom": 3, "magnetic_order": "antiferromagnetic", "kind_of_order_is_decided_in_this_method": false}, "notes_on_the_results": {"notes": ["The remaining notes are on the crystal's structure and ground state.", "The ground state's moments on uranium are the spins alone, without the orbital moments that spin–orbit coupling brings. The real moments on uranium, and their order, may be quite different, and in many such metals they vanish.", "The magnetic order is undecided, since the lowest states are too close to rank with confidence.", "The pattern of the opposed spins is in doubt, since the order that was lowest in rougher runs seems to lack a change of structure by which the ground state gained.", "A distortion to a lower symmetry strains the crystal by up to 0.5%, which is averaged out in the structure that is given."]}, "run_times": {"this_property": ["Our DFT code, r²SCAN single point with Bader charges (22 atoms, 280 k-points, spin-polarised): 5.3 min on 16 vCPUs (AMD EPYC)."]}}